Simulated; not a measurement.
{"formula": "Sc2PdGe3", "space_group": "Cm", "property": "Bader charges", "method": {"name": "r²SCAN, with Bader's analysis of the density", "program": "our DFT code", "known_error": "In our tests on over 100 crystals, our DFT code's and VASP's mean charges of an element differed by 0.01 e in the median, and by about 0.3 e at most, in perchlorates, where our DFT code's match a calculation with all the electrons."}, "notes": ["Sites are numbered by element in the order of the structure's list, and are given only where an element's atoms differ by 0.05 e or more.", "A Bader charge is not an oxidation state: in a salt it's usually smaller, and in an alloy it also counts how the atoms share the space.", "Our own script averages the atoms' charges, and gives any maximum of the density on a bond between two like atoms of a non-metal or metalloid to those atoms.", "Electrons between the atoms, as in an electride, count as an atom's unless the density has a maximum there."], "values": {"mean_charges_e": {"Sc": 1.52, "Pd": -1.0, "Ge": -0.68}, "charges_of_unlike_sites_e": {"Ge1": -0.8, "Ge2": -0.68, "Ge3": -0.57}, "mean_basin_volumes_Å3": {"Sc": 11.7, "Pd": 21.1, "Ge": 20.9}}, "structure": {"cell": {"a": 10.334, "b": 4.043, "c": 6.549, "beta": 128.39}, "sites": [["Sc", "2a", 0, 0, 0], ["Sc", "2a", 0.1456, 0, 0.6537], ["Pd", "2a", 0.4076, 0, 0.2327], ["Ge", "2a", 0.4288, 0, 0.639], ["Ge", "2a", 0.7003, 0, 0.4165], ["Ge", "2a", 0.7365, 0, 0.0435]], "relaxed_in": "r²SCAN", "starting_structure": "a calculated one from the Alexandria database"}, "ground_state": {"method": "r²SCAN", "program": "our DFT code", "energy_above_hull_meV_per_atom": 114, "magnetic_order": "none"}, "run_times": {"this_property": ["Our DFT code, r²SCAN single point with Bader charges (6 atoms, 864 k-points): 1.9 min on 4 vCPUs (Intel Xeon)."]}}